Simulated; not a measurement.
{"formula": "Rb8I5Br3", "space_group": "R-3m", "property": "relaxed structure and formation energy", "method": {"name": "r²SCAN+rVV10", "program": "dft"}, "notes": ["A learned potential took the relaxation's first steps, and DFT finished it. No distortion of lower symmetry was looked for, except any that an order of spins or orbitals brings, so the crystal may be unstable against one.", "The values with spin–orbit coupling rest on a further run, with no atom moved. All the others leave it out.", "The hull is built from a list of measured and predicted phases of these elements, in the same method. Most of those were relaxed by a learned potential and then loosely by DFT, which in a few left the potential's cell as it was.", "A label such as Rb1 counts that element's sites, in the structure's order.", "The formation energy is relative to bcc Rb, solid I₂ and solid Br₂.", "Our list of phases has no other structure of this formula, so none was compared.", "The gap of a halide in r²SCAN+rVV10 is typically 25 to 35% too narrow, by our tests.", "With spin–orbit coupling a gap in r²SCAN+rVV10 is usually too narrow, so it needn't be nearer the real one than the gap without."], "structure": {"cell": {"a": 10.084, "c": 24.738}, "sites": [["Rb", "6c", 0, 0, 0.2557], ["Rb", "18h", 0.1626, 0.8374, 0.5874], ["I", "3a", 0, 0, 0], ["I", "3b", 0, 0, 0.5], ["I", "9d", 0.5, 0, 0.5], ["Br", "9e", 0.5, 0, 0]], "relaxed_in": "r²SCAN+rVV10", "before_relaxation": {"source": "a calculated one from the Alexandria database", "space_group": "R-3m", "cell": {"a": 10.277, "c": 25.524}, "sites": [["Rb", "6c", 0, 0, 0.2557], ["Rb", "18h", 0.1629, 0.8371, 0.5874], ["I", "3a", 0, 0, 0], ["I", "3b", 0, 0, 0.5], ["I", "9d", 0.5, 0, 0.5], ["Br", "9e", 0.5, 0, 0]]}}, "values": {"formation_energy_eV_per_atom": -1.805, "energy_above_hull_meV_per_atom": 8, "cohesive_energy_eV_per_atom": 2.95, "band_gap_eV": 4.35, "gap_is_direct": true, "least_direct_gap_eV": 4.35, "density_g_per_cm3": 3.56, "volume_Å3_per_atom": 45.39, "magnetic_order": "none", "formation_energy_with_spin_orbit_eV_per_atom": -1.796, "band_gap_with_spin_orbit_eV": 4.05, "least_direct_gap_with_spin_orbit_eV": 4.05, "dimensions_of_bonding": 3, "is_polar": false, "nearest_neighbours_Å": {"Rb–Br": 3.48, "Rb–I": 3.57}, "neighbours": {"Rb1": "3 Br at 3.49 Å and 3 I at 3.65 Å [RbBr₃I₃ octahedron]", "Rb2": "2 Br at 3.48 Å and 4 I (2 at 3.57 and 2 at 3.65 Å) [RbBr₂I₄ octahedron]", "I1": "6 Rb at 3.57 Å", "I2": "6 Rb at 3.57 Å", "I3": "6 Rb at 3.65 Å", "Br": "6 Rb (4 at 3.48 and 2 at 3.49 Å)"}, "lowest_mixture_of_other_formulas": [{"formula": "RbI", "space_group": "Fm-3m", "share_of_atoms": 0.625, "formation_energy_eV_per_atom": -1.71, "structure_is_from": "the Materials Project"}, {"formula": "RbBr", "space_group": "Pm-3m", "share_of_atoms": 0.375, "formation_energy_eV_per_atom": -1.985, "structure_is_from": "the Materials Project"}], "energy_above_that_mixture_meV_per_atom": 8}, "notes_on_the_results": {"notes": ["The RbBr in the mixture lies 3 meV per atom below its usual form, which is in space group Fm-3m (COD 9009737).", "The relaxed crystal is itself among the listed phases, one from Alexandria.", "No moments survive from a start with parallel spins.", "The band gap is direct, at Γ."], "on_the_method": {"known_error": "On compounds with a large volume per atom in our tests, it missed measured formation enthalpies by 0.06 eV per atom and volumes by 1.7% on average. Its competing phases and elements may have used any of our builds. Put on one zero, their energies agreed within 0.13 meV per atom in nine of ten, but about one magnetic run in fifty ended in another state."}}, "run_times": {"relaxation_and_ground_state": ["The learned potential PET-MAD, first guess at the structure, which DFT may not use (16 atoms): 20 s on 4 vCPUs (Intel Xeon).", "r²SCAN+rVV10 single point, 2 runs (16 atoms): 10 s (2×2×2 k-mesh) and 17 s (16 k-points, spin-polarised) on 4 vCPUs (Intel Xeon).", "r²SCAN+rVV10 relaxation, 2 runs (16 atoms): 10 s (16 k-points, 6 steps) and 11 s (4×4×4 k-mesh, 2 steps) on 16 vCPUs (Intel Xeon).", "r²SCAN+rVV10 single point with band energies (16 atoms, 16 k-points, bands at 13 k-points): 11 s on 16 vCPUs (Intel Xeon).", "r²SCAN+rVV10 single point with band energies (16 atoms, 16 k-points, bands at 3 k-points): 12 s on 4 vCPUs (Intel Xeon).", "r²SCAN+rVV10+SOC single point with band energies, 2 runs (16 atoms, 2×2×2 k-mesh): 17 s (bands at 7 k-points) and 18 s (with a search for the band edges over many further k-points) on 16 vCPUs (Intel Xeon).", "Together these used 22 vCPU-minutes."]}}